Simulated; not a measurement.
{"step": "CH2C(O)CHC(O)O* → CH2C(CH)O* + CO2*", "face": "Cu(111)", "about": "Part of a network of reactions for the thermal atomic layer deposition of Cu on itself. The slab was cut from the crystal at rev-vdW-DF2's lattice (a = 3.608 Å), and is 6.2 Å thick, with its lowest 50% of atoms held. In rev-vdW-DF2's tests of this slab with Cl, CO and an adatom, a finer k-mesh than the energies' moved an energy of adsorption by up to 0.02 eV (1.4%), a wider cell (where the site was the same) by 0.03 eV (2.2%), and more held layers by 0.04 eV (3.0%), where the percentages are of those energies' mean size.", "method": "Plane-wave PAW DFT in our DFT code. rev-vdW-DF2 made the structures and vibrations, from starts that learned potentials proposed, and r²SCAN+rVV10, optB88-vdW and RPBE are single points on those structures. optB88-vdW is close kin to rev-vdW-DF2, so their agreement shows little, and RPBE has no dispersion, so it binds large fragments too weakly. A star marks what is adsorbed. Each fragment is alone in its cell on a clean face, where a film that grows is crowded and rough. Energies are electronic, with no zero-point energy unless they say so. The slab is Cu64, with its lowest 32 atoms held, in a cell of 0.90 nm² by 22.5 Å, with a dipole correction. Its k-mesh is 2×2 shifted for structures and 4×4 shifted for energies, which are extrapolated from a Gaussian smearing of 0.2 eV. Each energy had a search for lower electronic states. rev-vdW-DF2's also tested for a magnet, and the other methods have spin only where it found one. Wavenumbers are with the slab held still, so by the reduced mass the stretch of a bond to one of its atoms is too low, by up to about half where that atom is much the lighter. Reactants and products are each at their lowest found, and apart, from runs that aren't among those timed here. Atoms count as bonded within 1.22 times the sum of their covalent radii plus 0.1 Å, and hollows of different stacking aren't told apart.", "search": "The learned potential PET-MAD began 18 scans and 40 guesses with the bonds half made, and refined the lowest, which it also tried at 24 other places. Another learned potential climbed from 32 copies of the lowest tops. DFT tried 3 of the lowest paths, and a lower one may exist. Moves between sites and conformers are taken to be faster than the step. One calculator jumped between all these structures, which is the likely cause of any warning on its trajectory's energy.", "known_errors": ["Against 15 barriers of small molecules on Ru, Rh, Ir and NiAl, derived from measurements (three are those of functionals that match molecular beams, one of them RPBE), the mean absolute error was 0.41 eV (46% of the mean size) in rev-vdW-DF2, 0.50 (55%) in r²SCAN+rVV10, 0.35 (39%) in optB88-vdW and 0.16 (18%) in RPBE. On average rev-vdW-DF2 put the 7 from the gas 0.56 eV (77%) too low, the 5 splittings on the surface 0.29 eV (31%) too low and the 3 recombinations 0.28 eV (22%) too high. In rev-vdW-DF2, 29 differences between them of over 0.2 eV (0.87 on average) were 58% off, and 86% had the right sign. So rev-vdW-DF2 missed our pass mark (0.2 eV and 25%, with differences under 50% off and 85% right in sign). RPBE met it. Trends between faces are barely tested. No measured case had a halogen, a precursor or a large ligand, or was on Mo or a silicide.", "A random 162 steps were searched again on PET-MAD alone, about three times as hard and from another seed. In rev-vdW-DF2 its top was over 0.1 eV lower (about 14% of a typical barrier) in 24, and that much higher in 11. Only 10 of the lower ones were converged saddles that lead to the products, and those were at most 0.5 eV lower.", "As a test of the program alone, VASP made r²SCAN+rVV10 single points on the same structures for 1099 steps of smaller fragments without spin. Its barriers differed from our DFT code's by a mean 0.004 eV (0.6% of their mean size), and by at most 0.03."], "outcome": "The top is a saddle that was converged on DFT's forces, with a negative curvature along its mode. DFT relaxations from its two sides gave the structures before and after it. Those could stop at 0.05 eV/Å, so either may be a shelf and no true minimum.", "top_above_the_reactants_eV": {"rev-vdW-DF2": 1.07, "r²SCAN+rVV10": 1.25, "optB88-vdW": 1.06, "RPBE": 0.74, "range": "0.51 eV, 50% of their mean size (0.19 eV without RPBE)"}, "reaction_energy_eV": {"rev-vdW-DF2": 0.71, "r²SCAN+rVV10": 0.98, "optB88-vdW": 0.7, "RPBE": 0.05, "range": "0.93 eV, 152% of their mean size (0.28 eV without RPBE)", "signs": "agree"}, "rates": {"about": "By transition-state theory, at kT/h over the highest in free energy of the top and the two sides, with no tunnelling, diffusion or count of equivalent paths. Where two fragments meet, a constant is per site, and is to be multiplied by both coverages. The adsorbate's atoms vibrate harmonically on a rigid slab, with imaginary modes and those under 50 cm⁻¹ raised to that, which understates the entropy of what is loosely bound.", "°C": [200, 300, 400], "forward": {"rev-vdW-DF2_zero_point_change_to_the_top_eV": -0.08, "rev-vdW-DF2_prefactor_over_the_top_at_300_°C_per_s": "8.5e+13", "log10_rate_constant_per_s": {"rev-vdW-DF2": [3.3, 5.2, 6.6], "r²SCAN+rVV10": [1.3, 3.6, 5.3], "optB88-vdW": [3.4, 5.3, 6.7], "RPBE": [6.8, 8.1, 9.1], "range": [5.5, 4.5, 3.8], "range_without_RPBE": [2.1, 1.7, 1.4]}}, "backward": {"rev-vdW-DF2_zero_point_change_to_the_top_eV": 0.0, "rev-vdW-DF2_prefactor_over_the_top_at_300_°C_per_s": "2.0e+11", "log10_rate_constant_per_s": {"rev-vdW-DF2": [7.6, 8.2, 8.7], "r²SCAN+rVV10": [8.4, 8.9, 9.3], "optB88-vdW": [7.6, 8.2, 8.7], "RPBE": [4.0, 5.2, 6.1], "range": [4.4, 3.7, 3.2], "range_without_RPBE": [0.8, 0.7, 0.6]}}}, "in_rev-vdW-DF2": {"apart": {"CH2C(O)CHC(O)O*": "C to 1 Cu (×3); O to 1 Cu (×3)", "CH2C(CH)O*": "C to 3 Cu; C to 1 Cu (×2); O to 2 Cu", "CO2*": "no bond to the slab"}, "along_the_path": {"before": {"eV_against_the_top_on_the_structures_mesh": -0.89, "parting_C6–C8_Å": 1.5, "bonded": "C to 2 Cu; C to 1 Cu (×2); O to 2 Cu (×2)"}, "top": {"eV_against_the_top_on_the_structures_mesh": 0.0, "parting_C6–C8_Å": 2.22, "bonded": "C to 1 Cu (×2); O to 2 Cu; C to 2 Cu"}, "after": {"eV_against_the_top_on_the_structures_mesh": -0.4, "parting_C6–C8_Å": 3.45, "bonded": "C to 1 Cu (×2); O to 2 Cu; C to 3 Cu"}}, "at_the_top": {"bonds_to_the_slab_Å": {"C1–Cu(s)": [2.27], "C4–Cu(s)": [2.07], "O5–Cu(s)": [2.02, 2.1], "C6–Cu(s)": [2.01, 2.2]}, "own_bonds_Å": {"C1–C4": 1.45, "C4–O5": 1.34, "C4–C6": 1.45, "C8–O9": 1.22, "C8–O10": 1.19}, "bader_charge_e": -1.25, "bader_charges_e": {"C1": -0.19, "C4": 0.53, "O5": -1.08, "C6": -0.36, "C8": 1.97, "O9": -1.15, "O10": -1.09}, "work_function_eV": {"clean": 5.02, "with_it": 5.3}, "d_band_centre_of_the_bonded_atoms_when_clean_eV": -2.44, "largest_move_of_a_slab_atom_Å": 0.19, "wavenumbers_cm-1": "276i 36 68 90 120 159 181 226 243 289 333 504 522 571 605 637 683 820 860 885 977 1057 1188 1233 1248 1398 2025 2954 2987 3084", "structure_Å": "C1 0.00 0.00 2.06; H2 -0.96 0.32 2.50; H3 0.88 0.51 2.48; C4 0.13 -1.43 1.83; O5 -1.00 -2.10 1.56; C6 1.40 -2.09 1.67; H7 2.22 -1.58 2.20; C8 1.45 -4.06 2.71; O9 0.63 -4.81 2.23; O10 2.27 -3.83 3.53; Cu(s) -0.60 1.11 0.18; Cu(s) 0.74 -0.96 -0.09; Cu(s) -0.74 -3.34 0.00; Cu(s) -2.02 -1.08 0.03; Cu(s) 1.90 -3.24 0.10"}}, "run_times": ["a search for a fragment's poses with the learned potential PET-MAD (74 atoms): 554 s on 16 vCPUs (Intel Xeon).", "a search for a step's saddles with the learned potential PET-MAD (74 atoms): 850 s on 16 vCPUs (AMD EPYC).", "rev-vdW-DF2 search for a saddle and its ends in our DFT code, with the learned potential PET-MAD choosing the steps, 2 runs (74 atoms): 462 to 818 s each on 16 vCPUs (AMD EPYC).", "rev-vdW-DF2 relaxation of a slab in our DFT code (64 atoms): 33 s on 16 vCPUs (AMD EPYC).", "rev-vdW-DF2 single point on a slab in our DFT code, with a search for lower electronic states, 3 runs (64 to 74 atoms): 61 to 518 s each on 16 vCPUs (AMD EPYC, Intel Xeon).", "r²SCAN+rVV10 single point on a slab in our DFT code, with a search for lower electronic states, 2 runs (64 to 74 atoms): 156 to 721 s each on 16 vCPUs (AMD EPYC, Intel Xeon).", "optB88-vdW single point on a slab in our DFT code, with a search for lower electronic states, 2 runs (64 to 74 atoms): 51 to 144 s each on 16 vCPUs (AMD EPYC, Intel Xeon).", "RPBE single point on a slab in our DFT code, with a search for lower electronic states, 2 runs (64 to 74 atoms): 42 to 79 s each on 16 vCPUs (AMD EPYC).", "searches for saddles and their ends with a learned potential, and not DFT (74 atoms): 7 s on one shared H100.", "rev-vdW-DF2 force constants of an adsorbate by finite differences in our DFT code, 2 runs (74 atoms): 422 to 891 s each on 16 vCPUs (AMD EPYC, Intel Xeon)."]}